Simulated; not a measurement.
{"formula": "CsFe2Cl6", "space_group": "C2", "property": "band gap", "method": {"name": "HSE06, without phonons or spin–orbit coupling", "program": "dft", "known_error": "In our tests on 44 magnetic insulators of 3d metals, HSE06 missed the measured gap, mostly an edge of absorption, by 0.7 eV on average, and was usually too wide."}, "notes": ["Whether the gap is direct is judged in the zone of the magnetic cell, which is twice as large as the crystal's primitive cell and folds its bands.", "The remaining notes are on the crystal's structure and ground state.", "r²SCAN+U+rVV10 can choose the wrong magnetic order, or give one to a crystal that really has none.", "With a U, an order of the d orbitals can distort a crystal far more than it really does."], "values": {"band_gap_eV": 1.73, "gap_type": "indirect", "least_direct_gap_eV": 1.82, "sizes_of_the_largest_moments_within_atomic_spheres_μB": {"Fe": 3.91, "Cl": 0.17}}, "structure": {"cell": {"a": 12.925, "b": 14.975, "c": 6.102, "beta": 99.41}, "sites": [["Cs", "2a", 0, 0, 0], ["Cs", "2b", 0, 0.2713, 0.5], ["Fe", "4c", 0.1861, 0.7081, 0.9089], ["Fe", "4c", 0.1926, 0.5539, 0.3946], ["Cl", "4c", 0.1052, 0.4389, 0.2337], ["Cl", "4c", 0.1184, 0.8266, 0.7382], ["Cl", "4c", 0.1277, 0.5808, 0.7402], ["Cl", "4c", 0.1318, 0.0614, 0.5373], ["Cl", "4c", 0.1346, 0.6996, 0.2424], ["Cl", "4c", 0.1412, 0.2097, 0.0436]], "relaxed_in": "r²SCAN+U+rVV10 (U = 2.5 eV on Fe)", "starting_structure": "a calculated one from the Alexandria database"}, "ground_state": {"method": "r²SCAN+U+rVV10", "program": "dft", "energy_above_hull_meV_per_atom": 105, "band_gap_eV": 1.22, "magnetic_order": "antiferromagnetic"}, "notes_on_the_results": {"notes": ["The remaining notes are on the crystal's structure and ground state.", "The crystal's relaxation began in space group C2/c with 18 atoms in the primitive cell, and didn't keep that symmetry."]}, "run_times": {"this_property": ["HSE06 single point with band energies (36 atoms, 4 k-points, bands at 6 k-points, spin-polarised): 2.1 min on 32 vCPUs (Intel Xeon)."]}}